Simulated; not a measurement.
{"formula": "MgCrO4", "space_group": "Cmcm", "property": "surface energy and band edges", "of": {"face": "(1 1 2)", "termination": "O, with O at 0.14 Å, O at 0.29 Å and CrO at 0.48 Å beneath it as cut"}, "method": {"name": "r²SCAN on a slab, with HSE06 for the band edges that are marked so", "program": "dft", "known_error": "In our tests on ten faces, ionisation energies were on average 0.4 eV off in HSE06 and 0.8 in r²SCAN, and up to 1.1 and 1.7 too low (MgO), and seven faces' affinities 0.3 and 0.4 eV off on average, and up to 0.9 and 1.2; the surface energy is untested."}, "notes": ["The slab has no spin, so any moment that Cr would take up at the face is left out.", "The band edges are the crystal's own, and leave out the face's states in the gap.", "The cut breaks 7.2 Mg–O (2.10 Å) and 3.6 Cr–O (1.61 Å) bonds per nm², for the two new faces together.", "The slab is bare and stoichiometric. A learned potential (PET-OMat) chose its cut and starting positions, from which r²SCAN relaxed it, with its middle held. A reconstruction may have been missed.", "The remaining notes are on the crystal's structure and ground state.", "In a chromate or an alkali metal's vanadate, the gap in r²SCAN can be too wide, as four were by 15 to 23% in our tests."], "caution": "Some of these results are doubtful; see the notes after them.", "values": {"surface_energy_J_per_m2": 0.6, "ionisation_energy_eV": 8.39, "electron_affinity_eV": 5.72, "ionisation_energy_hse06_eV": 9.14, "electron_affinity_hse06_eV": 5.35, "gap_at_face_eV": 2.01, "filled_surface_states_above_valence_top_eV": 0.66, "tensile_surface_stress_averaged_over_directions_N_per_m": 1.0, "outer_atoms_move_out_from_slab_middle_A": {"O": 0.39}}, "structure": {"cell": {"a": 5.485, "b": 8.314, "c": 6.345}, "sites": [["Mg", "4a", 0, 0, 0], ["Cr", "4c", 0, 0.3587, 0.25], ["O", "8f", 0, 0.2467, 0.0438], ["O", "8g", 0.2479, 0.973, 0.25]], "relaxed_in": "r²SCAN", "starting_structure": "a calculated one from the Materials Project", "slab": {"atoms": 72, "thickness_A": 15.6, "surface_cell": {"a": 4.98, "b": 11.19, "gamma": 95.4}}}, "ground_state": {"method": "r²SCAN", "program": "dft", "energy_above_hull_meV_per_atom": 0, "magnetic_order": "none"}, "notes_on_the_results": {"notes": ["Relaxing forms new Cr–O bonds of 1.67 Å in place of severed ones.", "It moves O atoms by up to 1.9 Å, so the values are of a face that has rearranged, and may no longer end as it was cut.", "Another cut of this face gives 0.58 J/m²."]}, "run_times": {"this_property": ["The learned potential PET-OMat, first guess at the structure, which DFT may not use (12 atoms): 8 s on 4 vCPUs (Intel Xeon).", "The learned potential PET-OMat, screening and relaxations of candidate slabs, 3 runs (at most 128 atoms): from 83 s (1 face) to 12 min (13 faces) on 16 vCPUs, summing to 15 min.", "r²SCAN relaxation in a fixed cell (60 atoms, 6 k-points, cell with vacuum, 5 steps): 22 s on 16 vCPUs (AMD EPYC).", "r²SCAN single point, 3 runs: from 6 s (12 atoms, 80 k-points) to 1.9 min (60 atoms, 8 k-points, cell with vacuum) on 4 vCPUs, summing to 2.3 min.", "r²SCAN relaxation in a fixed cell, 7 runs (cell with vacuum): from 13 s (36 atoms, 12 k-points, 5 steps) to 45 s (72 atoms, 8 k-points, 6 steps) on 16 vCPUs (AMD EPYC), summing to 3.5 min.", "r²SCAN single point, 10 runs (cell with vacuum): from 11 s (60 atoms, 6 k-points) to 30 s (84 atoms, 8 k-points) on 16 vCPUs (AMD EPYC), summing to 3.2 min.", "r²SCAN single point, 2 runs: 8 s (12 atoms, 120 k-points) and 22 s (36 atoms, 6 k-points, cell with vacuum) on 4 vCPUs (AMD EPYC).", "r²SCAN single point with band energies, 4 runs (cell with vacuum): from 36 s (60 atoms, 20 k-points, bands at 22 k-points) to 54 s (84 atoms, 8 k-points, bands at 18 k-points) on 16 vCPUs (AMD EPYC), summing to 3.0 min.", "r²SCAN single point with band energies, 2 runs (12 atoms, bands at 1 k-point): 7 s (64 k-points) and 8 s (84 k-points) on 4 vCPUs (AMD EPYC).", "HSE06 single point with band energies (12 atoms, 84 k-points, bands at 1 k-point): 16 s on 16 vCPUs (AMD EPYC).", "HSE06 single point, 4 runs (6 k-points, cell with vacuum): from 29 s (36 atoms) to 83 s (60 atoms) on 16 vCPUs (AMD EPYC), summing to 4.5 min.", "Together these used 8.1 vCPU-hours.", "These runs were for 4 cuts of its faces together."]}}